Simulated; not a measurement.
{"formula": "Ba3P2Se8", "space_group": "P-3m1", "property": "refractive index and optical absorption", "method": {"name": "r²SCAN+rVV10 by independent particles, moved to HSE06's gap, without excitons, local fields, phonons or spin–orbit coupling", "program": "dft", "known_error": "In our tests on 54 crystals with direct gaps over 1.2 eV, it missed the refractive index measured below the gap by 3% on average, while Abbe numbers were about a quarter too high, and absorption near the edge was often only half the measured."}, "notes": ["The onsets share the error of HSE06's gap. In our tests on 150 semiconductors to which it gave 1 to 4 eV, HSE06 missed the measured gap by 0.3 eV on average, and was up to about 1 eV too narrow in ionic ones."], "caution": "Some of these results are doubtful; see the notes after them.", "structure": {"cell": {"a": 6.94, "c": 9.024}, "sites": [["Ba", "1a", 0, 0, 0], ["Ba", "2d", "1/3", "2/3", 0.3751], ["P", "2d", "1/3", "2/3", 0.7847], ["Se", "2d", "1/3", "2/3", 0.0243], ["Se", "6i", 0.1648, 0.8352, 0.6893]], "relaxed_in": "r²SCAN+rVV10", "starting_structure": "a guess, made by putting other elements into another crystal's structure, and relaxing or resizing it with learned potentials"}, "values": {"refractive_index_at_long_wavelengths": 2.45, "electronic_permittivity": 6.01, "refractive_index_at_589_nm": 2.68, "refractive_index_at_589_nm_by_polarisation": {"across c": 2.7, "along c": 2.63}, "birefringence_at_long_wavelengths": 0.015, "birefringence_at_589_nm": 0.06, "abbe_number": null, "onset_of_direct_absorption_at_1_per_μm_eV": 2.22, "onset_above_band_gap_eV": 0.74, "onset_of_direct_absorption_at_10_per_μm_eV": 3.35, "direct_absorption_at_589_nm_per_μm": 0.21, "efficiency_of_an_ideal_solar_cell_0.5_μm_thick_by_direct_absorption_percent": 10.9}, "ground_state": {"method": "r²SCAN+rVV10", "program": "dft", "energy_above_hull_meV_per_atom": 29, "magnetic_order": "none"}, "notes_on_the_results": {"notes": ["Every transition is moved up by 0.54 eV, which makes the least direct gap 1.49 eV, as in HSE06. That is also its band gap, to within 0.02 eV.", "The transition across r²SCAN+rVV10's least direct gap, at A, is forbidden or nearly so: its Kane energy 2|p|²/m is under 0.01 eV. The first transition at that point whose mean Kane energy is 1 eV or more lies 1.30 eV higher.", "Direct absorption that is under 1 per μm, but can still matter in a thick piece, begins at the least direct gap of 1.49 eV.", "Some polarisation reaches 1 per μm at 2.19 eV, and at 2.66 eV all of them do, a spread of 0.47 eV. By axis, it is first reached at 2.19 eV across c and 2.66 eV along c.", "Up to 8 eV, the mean ε₂, smoothed by 0.1 eV, has peaks of 5.9 at 4.2 eV and 9.2 at 6.1 eV.", "Light of 589 nm lies above the direct gap, so the index there is the real part of a complex one, which we haven't tested and which can change fast with the wavelength. The mean index rises by 0.1800 from 656 to 486 nm, for an Abbe number of 9.3, which doesn't count, since the crystal absorbs at or near those wavelengths.", "Sunlight (AM1.5G) offers 29.7 mA/cm² above the band gap of 1.48 eV, of which a film 500 nm thick on a mirror, with no reflection at its front, absorbs 10.3. With only the radiative loss of a perfect absorber with that gap, a film's efficiency would be 10.9%.", "The remaining notes are on the crystal's structure and ground state.", "Another structure of this formula, one from the Materials Project in space group P2_1/c, lies 22 meV per atom below the crystal.", "At its size, the gap in r²SCAN+rVV10 is typically 20 to 40% too narrow, by our tests, and can be under half the real one."]}, "run_times": {"this_property": ["HSE06 single point with band energies (13 atoms, 48 k-points, bands at 2 k-points): 44 s on 16 vCPUs (AMD EPYC).", "r²SCAN+rVV10 single point with independent-particle optics, 2 runs (13 atoms, 100 k-points): 45 s (1 k-point for the optics, 36 empty bands) and 19 min (82 empty bands, k·p interpolation between the k-points) on 4 vCPUs (AMD EPYC).", "Together these used 90 vCPU-minutes."]}}